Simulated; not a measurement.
{"formula": "CaTiIr2Ge", "space_group": "I-4m2", "property": "electric field gradients and quadrupole couplings", "method": {"name": "r²SCAN", "program": "dft", "known_error": "These runs use's own PAW data, which differ from the ground state's."}, "notes": ["The gradients are for atoms at rest. Vzz is the tensor's principal value of largest size. A coupling is the size of eQVzz/h, for the isotope's tabulated quadrupole moment Q (Stone, IAEA, INDC(NDS)-0833, 2021).", "Spin–orbit coupling is left out, which can move the gradients at and beside Ir. In our tests it moved some heavy elements' by next to nothing, and Bi's in Bi₂Se₃ by over half."], "caution": "Some of these results are doubtful; see the notes after them.", "structure": {"cell": {"a": 4.053, "c": 11.252}, "sites": [["Ca", "2a", 0, 0, 0], ["Ti", "2c", 0, 0.5, 0.25], ["Ir", "4e", 0, 0, 0.3851], ["Ge", "2d", 0, 0.5, 0.75]], "relaxed_in": "r²SCAN", "starting_structure": "a calculated one from the Open Quantum Materials Database"}, "values": {"sites": {"Ca": {"Vzz_1e21_V_per_m2": 4.11, "asymmetry": 0.0, "isotope": "43Ca", "quadrupole_coupling_size_MHz": 4.06, "highest_NQR_line_MHz": 0.87}, "Ti": {"Vzz_1e21_V_per_m2": 0.27, "asymmetry": 0.0, "isotope": "49Ti", "quadrupole_coupling_size_MHz": 1.61, "highest_NQR_line_MHz": 0.346}, "Ir": {"Vzz_1e21_V_per_m2": -29.6, "asymmetry": 0.55, "Vzz_axis": "along c (towards a neighbouring Ir)", "isotope": "191Ir", "quadrupole_coupling_size_MHz": 584, "highest_NQR_line_MHz": 306}, "Ge": {"Vzz_1e21_V_per_m2": 2.87, "asymmetry": 0.0, "isotope": "73Ge", "quadrupole_coupling_size_MHz": 13.6, "highest_NQR_line_MHz": 2.27}}}, "ground_state": {"method": "r²SCAN", "program": "dft", "energy_above_hull_meV_per_atom": 85, "magnetic_order": "none"}, "notes_on_the_results": {"notes": ["By Löwdin's projections in the DFT code, Ir's d orbitals hold 8.09 electrons, and dxy + dx²−y² − (dxz + dyz)/2 − dz² is +0.19, with z along the axis of Vzz. These counts move charge from anions to cations, so they compare only between sites with like neighbours, and to about 0.03 electron. A positive imbalance makes Vzz more positive, but uneven p orbitals, which aren't counted, often outweigh it.", "The gradient at Ir is less sure than the known error says.", "At Ca, Ti and Ge, a coarser mesh of k-points may change the gradient by up to a quarter, or by 0.04 × 10²¹ V/m² where it is small."]}, "run_times": {"this_property": ["r²SCAN single point with electric field gradients (5 atoms, 4,000 k-points): 52 s on 4 vCPUs (Intel Xeon).", "r²SCAN single point with electric field gradients on a coarser k-mesh as a check (5 atoms, 2,048 k-points): 37 s on 4 vCPUs (Intel Xeon).", "r²SCAN single point (5 atoms, 864 k-points): 12 s on 4 vCPUs (AMD EPYC).", "Together these used 6.7 vCPU-minutes."]}}